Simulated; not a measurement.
{"formula": "Y11Al2Ge8", "space_group": "I4/mmm", "property": "electric field gradients and quadrupole couplings", "method": {"name": "r²SCAN", "program": "dft", "known_error": "In our tests on 74 crystals, 83 quadrupole couplings of various elements lay typically 10% from the measured ones, and within 25% four times in five, though small ones can be far off."}, "notes": ["The gradients are for atoms at rest. Vzz is the tensor's principal value of largest size. A coupling is the size of eQVzz/h, for the isotope's tabulated quadrupole moment Q (Stone, IAEA, INDC(NDS)-0833, 2021). A site's number counts its element's sites in the structure's order."], "caution": "Some of these results are doubtful; see the notes after them.", "structure": {"cell": {"a": 11.021, "c": 16.301}, "sites": [["Y", "4e", 0, 0, 0.335], ["Y", "8h", 0.1755, 0.1755, 0], ["Y", "16n", 0, 0.2521, 0.1909], ["Y", "16n", 0, 0.3306, 0.3987], ["Al", "8h", 0.3796, 0.3796, 0], ["Ge", "4d", 0, 0.5, 0.25], ["Ge", "4e", 0, 0, 0.1198], ["Ge", "8i", 0.3541, 0, 0], ["Ge", "16m", 0.206, 0.206, 0.3234]], "relaxed_in": "r²SCAN", "starting_structure": "a calculated one from the Materials Cloud three-dimensional crystals database, as copied in the data set Massive Atomic Diversity"}, "values": {"sites": {"Y1": {"Vzz_1e21_V_per_m2": -0.5, "asymmetry": 0.0}, "Y2": {"Vzz_1e21_V_per_m2": -10.7, "asymmetry": 0.55}, "Y3": {"Vzz_1e21_V_per_m2": -5.31, "asymmetry": 0.38}, "Y4": {"Vzz_1e21_V_per_m2": 2.49, "asymmetry": 0.37}, "Al": {"Vzz_1e21_V_per_m2": 1.54, "asymmetry": 0.73, "Vzz_axis": "along c", "isotope": "27Al", "quadrupole_coupling_size_MHz": 5.45, "highest_NQR_line_MHz": 1.51}, "Ge1": {"Vzz_1e21_V_per_m2": 2.56, "asymmetry": 0.0, "isotope": "73Ge", "quadrupole_coupling_size_MHz": 12.1, "highest_NQR_line_MHz": 2.02}, "Ge2": {"Vzz_1e21_V_per_m2": 6.35, "asymmetry": 0.0, "isotope": "73Ge", "quadrupole_coupling_size_MHz": 30.1, "highest_NQR_line_MHz": 5.02}, "Ge3": {"Vzz_1e21_V_per_m2": -4.55, "asymmetry": 0.56, "isotope": "73Ge", "quadrupole_coupling_size_MHz": 21.6, "highest_NQR_line_MHz": 3.5}, "Ge4": {"Vzz_1e21_V_per_m2": 12.1, "asymmetry": 0.91, "isotope": "73Ge", "quadrupole_coupling_size_MHz": 57.5, "highest_NQR_line_MHz": 8.91}}}, "ground_state": {"method": "r²SCAN", "program": "dft", "energy_above_hull_meV_per_atom": 20, "magnetic_order": "none"}, "notes_on_the_results": {"notes": ["By Löwdin's projections, Al's p orbital along the axis of Vzz holds 0.75 electrons, and the two across it 0.81 each on average. These counts move charge from anions to cations, so they compare only between sites with like neighbours, and to about 0.03 electron. In our tests an imbalance of under 0.2 electron followed the gradient poorly.", "At Y1, Y2, Y3, Y4, Ge1, Ge2, Ge3 and Ge4, a coarser mesh of k-points may change the gradient by up to a quarter, or by 0.04 × 10²¹ V/m² where it is small.", "Where the asymmetry is near 1, Vzz's sign and axis say little."]}, "run_times": {"this_property": ["r²SCAN single point with electric field gradients, 2 runs (42 atoms): 28 s (75 k-points) and 35 s (5×5×5 k-mesh) on 16 vCPUs (AMD EPYC).", "r²SCAN single point (42 atoms, 5×5×5 k-mesh): 66 s on 16 vCPUs (AMD EPYC).", "Together these used 34 vCPU-minutes."]}}